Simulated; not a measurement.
{"formula": "ZnSb2O6", "space_group": "P4_2/mnm", "property": "relaxed structure and ground state", "method": {"name": "r²SCAN+D3", "program": "dft", "in_general": "The crystal is relaxed with density functional theory in a plane-wave PAW code, using r²SCAN+D3, with spin. That is r²SCAN, a meta-GGA functional, with the D3(BJ) correction for dispersion forces. DFT starts from a learned potential's guess (PET-MAD or PET-OMat) where that lies near the starting structure, and from the starting structure too where the guess goes far. A few collinear magnetic orders are tried wherever a moment survives, and the relaxation keeps the starting symmetry unless such an order lowers it. All this is at 0 K, for perfectly ordered crystals, without zero-point energy, spin–orbit coupling or a Hubbard U. D3 adds an attraction between pairs of atoms, whose strength goes by their elements and their numbers of neighbours. It is used with Becke–Johnson damping and without its three-body term. D4 has one, but its pair terms differ too, since they depend on charges and have other fitted numbers. In the binding between layers, chains or molecules, that difference outweighed the triples in about half of 38 crystals that we compared. For some elements the pairs' strength can change abruptly with the number of neighbours, which put steps of up to 75 meV per atom in the energies of their measured crystals as we scaled the cells. Such steps turned up with Cr, Mn, Fe, Co, Ni, Ge, Mo, Tc, Ru, Pd, In, Sn, W, Re, Tl and Pb, though seldom with some of them."}, "structure": {"cell": {"a": 4.667, "c": 9.277}, "sites": [["Zn", "2a", 0, 0, 0], ["Sb", "4e", 0, 0, 0.3323], ["O", "4f", 0.3107, 0.3107, 0], ["O", "8j", 0.3007, 0.3007, 0.3269]], "relaxed_in": "r²SCAN+D3", "starting_structure": "a measured one from the Crystallography Open Database", "before_relaxation": {"space_group": "P4_2/mnm", "cell": {"a": 4.664, "c": 9.263}, "sites": [["Zn", "2a", 0, 0, 0], ["Sb", "4e", 0, 0, 0.3322], ["O", "4f", 0.315, 0.315, 0], ["O", "8j", 0.304, 0.304, 0.325]]}}, "values": {"volume_Å3_per_atom": 11.22, "density_g_per_cm3": 6.66, "formation_energy_eV_per_atom": -1.647, "band_gap_eV": 1.71, "least_direct_gap_eV": 1.75, "magnetic_order": "none"}, "measured": ["Measured at an unlisted temperature: a = 4.664 Å and c = 9.263 Å (Ercit et al., The Canadian Mineralogist, 2002; COD 9004697). The relaxed volume is 0.3% larger. In the measured cell, the relaxed fractional coordinates put every atom within 0.03 Å of its measured place."], "notes_on_the_results": {"notes": ["Relaxed ZnSb₂O₆: space group P4_2/mnm, 18 atoms in the primitive cell, 11.22 Å³ per atom, 6.66 g/cm³", "Neighbours: Zn has 6 O (2 at 2.05 and 4 at 2.08 Å) [ZnO₆ octahedron, angles 79 to 101°]. Sb has 6 O (2 at 1.98, 2 at 1.99 and 2 at 2.00 Å) [SbO₆ octahedron, angles 78 to 100°]. O1 has 2 Sb at 2.00 Å and 1 Zn at 2.05 Å. O2 has 2 Sb at 1.98 and 1.99 Å and 1 Zn at 2.08 Å. The shortest Zn–Sb distance is 3.08 Å and Sb–Sb 3.11 Å.", "Formation energy: −1.647 eV per atom, from hcp Zn (space group P6_3/mmc), rhombohedral Sb (space group R-3m) and O₂ molecules.", "Magnetism: no moments survive from a start with parallel spins.", "Band gap (r²SCAN+D3): 1.71 eV, indirect, from a point near k = (0.43, 0, 0) to Γ. The least direct gap is 1.75 eV, at Γ. Here k is in the reciprocal axes of the conventional cell."]}, "run_times": {"this_calculation": ["r²SCAN+D3 single point, 2 runs (18 atoms): 8 s (75 k-points, spin-polarised) and 15 s (192 k-points) on 4 vCPUs.", "r²SCAN+D3 relaxation (18 atoms, 75 k-points, 6 steps): 10 s on 4 vCPUs (AMD EPYC).", "r²SCAN+D3 single point with band energies (18 atoms, 75 k-points, bands at 59 k-points): 5 s on 16 vCPUs (AMD EPYC).", "r²SCAN+D3 single point with band energies (18 atoms, 75 k-points, bands at 15 k-points): 8 s on 4 vCPUs (Intel Xeon).", "s-dftd3, D3 dispersion energies at several volumes (18 atoms): 1 s on 4 vCPUs (Intel Xeon).", "Together these used 4.1 vCPU-minutes."]}}